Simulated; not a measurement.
{"material": "5 layers of InSe, stacked as AbbA BccB AbbA BccB CaaC", "series": ["5 layers of InSe: the stacking changes"], "method": "Plane-wave PAW DFT in VASP, with static nuclei and a dipole correction, for a free-standing stack. It's relaxed in r²SCAN+rVV10 at 380 eV and 9×9 k-points, and again in each of rev-vdW-DF2, optB86b-vdW and LDA, on that method's own lattice. The lattice is the lone layer's. HSE06-D3(BJ) gives single points on the r²SCAN+rVV10 structures, at 350 eV and 6×6 k-points. Levels are generalised Kohn–Sham ones, on the mesh and the lines of symmetry, or for HSE06 on its mesh and at the main method's edges and valleys. Spin–orbit coupling is left out unless it's named, and starts with spin were tried in r²SCAN+rVV10. Each layer's type of structure is assumed, and it may never have been made in that form. The stacking is chosen, and keeps its threefold symmetry. It needn't be the lowest. The FFT grids are set by hand, so that compared runs share them, and VASP warns wherever one is under its accurate size.", "definitions": "A stacking's letters are its planes' sites from the bottom, with capitals for the anions and a space between layers. Two layers are parallel if the sites run the same way from the first plane of each to its second. The binding energy is against the layers alone on the same lattice, per area of one interface, and a spacing is between the facing planes of atoms. The potential's step is the electrostatic potential in the vacuum above less that below, and so is positive where the dipole points up. An electron's vacuum level is that much higher below than above. The polarisation is the dipole per area, which is ε₀ times the step. The moved electrons are those that cross the middle of a gap as the layers are put together.", "known_errors": ["Against measurements, r²SCAN+rVV10's mean absolute error, as a share of their mean, is 16% for the steps of BN's and four dichalcogenides' parallel stacks of 2 to 6 layers (chiefly Wang et al., arXiv:2108.07659, and Cao et al., arXiv:2407.20303; 14 values, mostly too low; 18% in changes between like cases, with 13 of 16 the right way; mark met); 0.3% for hexagonal layers' lattice constants, against their bulk crystals' (11 values, mostly too high; 2.2% in changes between like cases, with 53 of 53 the right way; mark met); 1.6% for the distances between layers' middles, against their bulk crystals' (13 values, mostly too high; 3.4% in changes between like cases, with 67 of 67 the right way; mark met). The marks are our own, and were set beforehand.", "r²SCAN+rVV10's steps are 10% off measured ones in bilayers and 20% in thicker stacks, for BN and dichalcogenides. It puts MoS₂'s above those of WS₂, MoSe₂ and WSe₂, where the one study of all four puts it lowest.", "The LDA has no long-range dispersion. Its binding energies in an early sample of bilayers differ from r²SCAN+rVV10's by 34% (144 cases, mostly below, and 50% at worst).", "Band edges and gaps weren't checked against measurements. These methods' gaps, HSE06's included, are usually under a free layer's quasiparticle gap."], "doubts": ["Some of these results are doubtful; see the notes after them."], "layers": [{"layer": "InSe", "structure": "of GaSe's type", "r²SCAN+rVV10": {"own_lattice_constant_A": 4.005, "strain_percent": 0.0, "size_of_its_own_step_V": 0.0}}], "each_layer_against_the_one_below": ["parallel", "parallel", "parallel", "parallel"], "lattice_constant_A": {"r²SCAN+rVV10": 4.005, "rev-vdW-DF2": 4.035, "optB86b-vdW": 4.022, "LDA": 3.951}, "binding_energy_meV_per_A2": {"r²SCAN+rVV10": 14.89, "LDA": 10.19}, "spacings_from_the_bottom_A": {"r²SCAN+rVV10": [3.119, 3.115, 3.114, 3.118], "rev-vdW-DF2": [3.009, 3.005, 3.006, 3.01], "optB86b-vdW": [3.01, 3.008, 3.009, 3.011], "LDA": [2.869, 2.872, 2.872, 2.869]}, "potential's_step_mV": {"r²SCAN+rVV10": -1.3, "rev-vdW-DF2": -12.7, "optB86b-vdW": -13.8, "LDA": -21.9}, "methods_agree_on_its_sign": "too small to tell in some", "polarisation_pC_per_m": {"r²SCAN+rVV10": -0.012, "rev-vdW-DF2": -0.112, "optB86b-vdW": -0.122, "LDA": -0.194}, "rise_of_the_mean_potential_at_the_atoms_from_each_layer_to_the_next_mV": {"r²SCAN+rVV10": [12.2, 4.0, -2.3, -15.5], "rev-vdW-DF2": [11.7, 16.1, -11.1, -29.8], "rev-vdW-DF2 with spin–orbit coupling": [11.7, 16.6, -11.3, -30.1], "optB86b-vdW": [10.5, 14.8, -10.7, -28.9], "LDA": [4.3, 23.2, -16.6, -34.5]}, "electrons_moved_up_across_each_gap_1e12_per_cm2": {"r²SCAN+rVV10": [0.22, -0.38, 0.34, 0.43]}, "gap_eV": {"r²SCAN+rVV10": 1.096, "rev-vdW-DF2": 0.52, "rev-vdW-DF2 with spin–orbit coupling": 0.502, "optB86b-vdW": 0.597, "LDA": 0.593, "HSE06": 1.426}, "valence_and_conduction_edges_against_the_vacuum_above_eV": {"r²SCAN+rVV10": [-5.672, -4.576], "rev-vdW-DF2": [-5.592, -5.072], "rev-vdW-DF2 with spin–orbit coupling": [-5.564, -5.062], "optB86b-vdW": [-5.567, -4.97], "LDA": [-5.505, -4.912], "HSE06": [-5.874, -4.449]}, "their_places": {"r²SCAN+rVV10": ["0.07 of the way from Γ to K, with 10%, 24%, 32%, 24% and 10% on the layers from the bottom", "Γ, with 14%, 24%, 26%, 22% and 14% on the layers from the bottom"], "rev-vdW-DF2 with spin–orbit coupling": ["0.12 of the way from Γ to K, with 11%, 22%, 30%, 25% and 12% on the layers from the bottom", "Γ, with 18%, 22%, 22%, 21% and 19% on the layers from the bottom"], "HSE06": ["0.09 of the way from Γ to M, with 9%, 24%, 33%, 25% and 9% on the layers from the bottom", "Γ, with 13%, 24%, 26%, 23% and 14% on the layers from the bottom"]}, "r²SCAN+rVV10_structure": {"cell_A": [[3.4685, -2.0026, 0.0], [3.4685, 2.0026, 0.0], [0.0, 0.0, 54.0]], "fractional_positions": {"Se": "0.0000 0.0000 0.1371; 0.0000 0.0000 0.2361; 0.3333 0.3333 0.2938; 0.3333 0.3333 0.3928; 0.0000 0.0000 0.4505; 0.0000 0.0000 0.5495; 0.3333 0.3333 0.6072; 0.3333 0.3333 0.7062; 0.6667 0.6667 0.7639; 0.6667 0.6667 0.8629", "In": "0.3333 0.3333 0.1608; 0.3333 0.3333 0.2124; 0.6667 0.6667 0.3175; 0.6667 0.6667 0.3691; 0.3333 0.3333 0.4742; 0.3333 0.3333 0.5258; 0.6667 0.6667 0.6309; 0.6667 0.6667 0.6825; 0.0000 0.0000 0.7876; 0.0000 0.0000 0.8392"}}, "notes_on_the_results": {"doubts": ["At HSE06's coarser settings r²SCAN+rVV10's step is 0.1 mV, in place of -1.3, so HSE06's isn't given."]}, "run_times": ["r²SCAN+rVV10 relaxation in VASP, 3 runs (4 atoms): 139 to 314 s each on 8 vCPUs (AMD EPYC, Intel Xeon).", "r²SCAN+rVV10 relaxation in VASP (20 atoms): 1,779 s on 32 vCPUs (AMD EPYC).", "r²SCAN+rVV10 single point and bands in VASP (20 atoms): 1,844 s on 32 vCPUs (AMD EPYC).", "rev-vdW-DF2 relaxation in VASP, 2 runs (4 atoms): 170 to 180 s each on 8 vCPUs (AMD EPYC, Intel Xeon).", "rev-vdW-DF2 relaxation in VASP (20 atoms): 880 s on 16 vCPUs (AMD EPYC).", "rev-vdW-DF2 single point and bands in VASP (20 atoms): 577 s on 32 vCPUs (AMD EPYC).", "rev-vdW-DF2 single point and bands with spin–orbit coupling in VASP (20 atoms): 2,419 s on 32 vCPUs (AMD EPYC).", "optB86b-vdW relaxation in VASP, 2 runs (4 atoms): 99 to 178 s each on 8 vCPUs (AMD EPYC, Intel Xeon).", "optB86b-vdW relaxation in VASP (20 atoms): 1,317 s on 16 vCPUs (AMD EPYC).", "optB86b-vdW single point and bands in VASP (20 atoms): 386 s on 32 vCPUs (AMD EPYC).", "LDA relaxation in VASP, 2 runs (4 atoms): 37 to 49 s each on 8 vCPUs (AMD EPYC, Intel Xeon).", "LDA relaxation in VASP (20 atoms): 903 s on 16 vCPUs (AMD EPYC).", "LDA single point and bands in VASP (20 atoms): 409 s on 32 vCPUs (AMD EPYC).", "r²SCAN+rVV10 single points with spin in VASP (20 atoms): 1,763 s on 32 vCPUs (Intel Xeon).", "r²SCAN+rVV10 single points of the layers, together and alone, in VASP (20 atoms): 977 s on 32 vCPUs (AMD EPYC).", "HSE06-D3(BJ) single point in VASP (20 atoms): 3,471 s on 32 vCPUs (AMD EPYC)."]}